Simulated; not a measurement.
{"formula": "Sc2S3", "space_group": "C2/m", "property": "lattice thermal conductivity", "of": {"temperature_K": 300}, "method": {"name": "the phonons' Boltzmann equation with three-phonon, four-phonon and isotope scattering, and wave-like tunnelling between branches, on forces from r²SCAN", "program": "The DFT code, phono3py 4.13 and FourPhonon 1.3, with our own scripts for the force constants", "known_error": "In our test of r²SCAN near 300 K on 44 crystals that are bonded in three dimensions, it lay typically 13% above single crystals' measured values and 50% above polycrystals', and one in ten was off by a factor of 2."}, "notes": ["The conductivity is a mean over directions, for the perfect lattice as it is at 0 K, whether or not that survives to this temperature.", "The force constants were fitted to the forces in 142 randomly displaced supercells, with Born charges found by perturbation theory with r²SCAN.", "The strongest bonds set the cubic forces' share, which says little of a loosely held atom.", "The carriers' medians are weighted by the heat that each mode carries, and that of the free path needn't be the product of the other two. These medians follow whichever modes still carry the heat, so more scattering can raise them.", "Branches are counted from the lowest at each wavevector.", "The phonons' mesh has 990 wavevectors, and a listed mode's share of the heat is that of all its equivalent wavevectors together. The modes nearest Γ also stand for the longer waves that the mesh misses, so their shares, and those of the lowest frequencies, depend on the mesh.", "Tunnelling between branches is in the conductivity, and is left out of the shares of the heat and of the medians.", "The grains' walls are taken to scatter every phonon. The values by axis within one grain have the bulk crystal's tunnelling.", "An element's sites are numbered in the order in which the structure lists them.", "Wavevectors q are in the reciprocal axes of the conventional cell.", "The remaining notes are on the crystal's structure and ground state.", "The gap in r²SCAN is typically 20 to 30% too narrow, by our tests."], "structure": {"cell": {"a": 6.404, "b": 11.076, "c": 6.37, "beta": 109.55}, "sites": [["Sc", "2a", 0, 0, 0], ["Sc", "2d", 0, 0.5, 0.5], ["Sc", "4g", 0, 0.3328, 0], ["S", "4i", 0.2622, 0, 0.7556], ["S", "8j", 0.2487, 0.338, 0.7595]], "relaxed_in": "r²SCAN", "starting_structure": "a calculated one from the Materials Project"}, "values": {"conductivity_W_per_m_K": 5.3, "conductivity_by_axis_W_per_m_K": {"a": 5.8, "b": 5.4, "c": 4.8}, "principal_conductivities_W_per_m_K": [4.7, 5.4, 5.8], "isotopically_pure_conductivity_W_per_m_K": 5.3, "conductivity_in_100_nm_grains_W_per_m_K": 3.6, "conductivity_by_axis_within_one_100_nm_grain_W_per_m_K": {"a": 3.9, "b": 3.8, "c": 3.1}, "frequency_below_which_heat_is_carried_in_100_nm_grains_cm-1": {"50%": 86, "90%": 218}, "percent_of_heat_by_the_lowest_three_branches_in_100_nm_grains": 69, "lattice_thermal_diffusivity_mm2_per_s": 3.0, "isochoric_heat_capacity_MJ_per_m3_K": 1.74, "heat_carriers": {"median_free_path_nm": 31, "median_speed_km_per_s": 3.3, "median_lifetime_ps": 8.5, "percent_of_heat_capacity_that_carries_half_the_heat": 1.2}, "frequency_below_which_heat_is_carried_cm-1": {"50%": 70, "90%": 177}, "percent_of_heat_by_frequency_cm-1": {"0 to 50": 34, "50 to 100": 38, "100 to 150": 13, "150 to 200": 8, "200 to 250": 2, "250 to 300": 3, "over 300": 3}, "percent_of_heat_by_branch": {"1": 28, "2": 26, "3": 25, "4": 1, "5": 2, "6": 2, "7 to 30": 16}, "modes_that_carry_the_most_heat": [{"branch": 3, "at": "q = (0, 0, 1/11)", "equivalent_wavevectors": 2, "frequency_cm-1": 30, "speed_km_per_s": 6.0, "lifetime_ps": 71, "percent_of_heat": 2.9}, {"branch": 2, "at": "q = (1/9, 0, −1/11)", "equivalent_wavevectors": 2, "frequency_cm-1": 23, "speed_km_per_s": 3.6, "lifetime_ps": 150, "percent_of_heat": 2.8}, {"branch": 3, "at": "q = (0, 1/5, 0)", "equivalent_wavevectors": 2, "frequency_cm-1": 40, "speed_km_per_s": 6.6, "lifetime_ps": 33, "percent_of_heat": 2.2}, {"branch": 3, "at": "q = (1/9, 0, 0)", "equivalent_wavevectors": 2, "frequency_cm-1": 39, "speed_km_per_s": 6.3, "lifetime_ps": 36, "percent_of_heat": 2.1}, {"branch": 1, "at": "q = (0, 1/5, 1/11)", "equivalent_wavevectors": 4, "frequency_cm-1": 29, "speed_km_per_s": 3.7, "lifetime_ps": 60, "percent_of_heat": 2.0}, {"branch": 1, "at": "q = (1/9, 0, −1/11)", "equivalent_wavevectors": 2, "frequency_cm-1": 23, "speed_km_per_s": 3.5, "lifetime_ps": 110, "percent_of_heat": 1.9}, {"branch": 1, "at": "q = (0, 1/5, 0)", "equivalent_wavevectors": 2, "frequency_cm-1": 21, "speed_km_per_s": 3.5, "lifetime_ps": 76, "percent_of_heat": 1.5}, {"branch": 2, "at": "q = (0, 1/5, 1/11)", "equivalent_wavevectors": 4, "frequency_cm-1": 30, "speed_km_per_s": 3.9, "lifetime_ps": 33, "percent_of_heat": 1.2}], "heat_capacity_weighted_anharmonic_linewidth_percent_of_frequency": 1.4, "cubic_forces_at_classical_thermal_displacements_percent_of_harmonic": 17, "four_phonon_percent_of_heat_carrying_phonons_scattering": 4, "tunnelling_percent_of_conductivity": 4}, "ground_state": {"method": "r²SCAN", "program": "dft", "energy_above_hull_meV_per_atom": 0, "magnetic_order": "none"}, "notes_on_the_results": {"notes": ["The direction of the lowest principal value lies 3° from the normal to a and b.", "The conductivity would be 5% higher without four-phonon scattering, and unchanged in the relaxation-time approximation.", "Our own correction for the longest sound waves, which phono3py's mesh samples poorly, gives 11% of the conductivity.", "Tunnelling isn't calculated again for the mean values without four-phonon scattering, with one isotope of each element and in grains, but is held at 0.23 W/(m K).", "By the fitted force constants, the lowest optical mode at Γ is 129 cm⁻¹, with 77% of its kinetic energy on Sc (54% on Sc1 and 24% on Sc3) and 23% on S (19% on S2); and the lowest mode of the waves that double the cell, at q = (1/2, 1/2, 1/2), is 74 cm⁻¹, with 60% of its kinetic energy on Sc (28% on Sc1 and 22% on Sc2) and 40% on S (30% on S2).", "A separate calculation of its harmonic spectrum, by frozen waves, found no imaginary mode at its own wavevectors."]}, "run_times": {"this_property": ["Drawing of randomly displaced supercells: 1 s on 4 vCPUs (Intel Xeon).", "r²SCAN single point, 112 runs: from 7 s (40 atoms, 9 k-points) to 21 s (50 atoms, 12 k-points) on 16 vCPUs (AMD EPYC), summing to 24 min.", "r²SCAN single point, 34 runs (30 atoms): from 17 s (2×2×2 k-mesh) to 28 s (12 k-points) on 4 vCPUs (AMD EPYC), summing to 12 min.", "r²SCAN DFPT permittivity and Born charges with their ground state (10 atoms, 80 k-points, further k-points of its own for the field's response): 30 s on 16 vCPUs (AMD EPYC).", "phono3py and FourPhonon, phonon Boltzmann transport with three-phonon scattering and randomly sampled four-phonon processes, after a fit of force constants to given forces (10 atoms, 990 three-phonon q-points): 5.8 min on 16 vCPUs (Intel Xeon).", "Together these used 8.9 vCPU-hours."]}}